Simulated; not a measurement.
{"formula": "Ca3CuAl3Ge2", "space_group": "P-62m", "property": "orbital make-up of the electronic states", "method": {"name": "r²SCAN, with Löwdin's projections of the states", "program": "our DFT code", "known_error": "In our tests on 61 crystals, our DFT code and VASP agreed within 0.05 eV on a centre and 1 point on a share nine times in ten, but another choice of orbitals often changes a share by 10 to 60% of itself, and typically moves a centre by 0.1 eV, or by 0.3 for an early metal's d and 0.7 for a metal's p."}, "notes": ["Our DFT code projects the states on free atoms' orbitals, made orthogonal by Löwdin's method, and our own script averages over energy, so counts and shares are approximate.", "A shell's centre is the mean energy of the middle 80% of its filled states, over all its element's atoms, and its marks are the means around their 10% and 90% points. Its count includes its share of the bonds, so a formally empty shell has one too.", "Energies are from the Fermi level, and states are counted down to −12 eV, or −17 for Al 3p, Ge 4s and Ge 4p. A shell may have gaps between its marks, so its centre is a mean and needn't be a level. Weight in a distant band can pull a mark far out, and the centre too.", "Densities of states are of both spins, and are converged to about 5%, except beside narrow peaks and in dips. Those at the Fermi level are averaged over about 0.1 eV, so beside a steep edge they take in its tail.", "The rest of the states lies in shells that aren't named, such as most elements' outer s, or in no orbital, as between the atoms. Most metals' empty p shells aren't projected on, so their neighbours' counts and shares take in part of that weight.", "The empty d shell of Ca is projected on for the shares, and not for the counts.", "The d shell of Ca is wide enough to take in part of the neighbours' states, so its weight at the Fermi level can be too high."], "values": {"filled_shells": {"Cu 3d": {"electrons_per_atom": 9.7, "centre_eV": -3.47, "lower_mark_eV": -4.0, "upper_mark_eV": -3.0}, "Al 3p": {"electrons_per_atom": 2.5, "centre_eV": -3.07, "lower_mark_eV": -7.8, "upper_mark_eV": -0.8}, "Ge 4s": {"electrons_per_atom": 1.5, "centre_eV": -8.49, "lower_mark_eV": -9.7, "upper_mark_eV": -4.0}, "Ge 4p": {"electrons_per_atom": 3.6, "centre_eV": -2.32, "lower_mark_eV": -5.0, "upper_mark_eV": -0.8}}, "states_at_the_fermi_level_per_eV_per_atom": 0.19, "mean_states_per_eV_per_atom_in_ranges_from_the_fermi_level": {"−1.5 to 0 eV": 0.43, "−0.3 to 0 eV": 0.18, "0 to 0.3 eV": 0.22, "0 to 1.5 eV": 0.32}, "shares_at_the_fermi_level_percent": {"Al 3p": 29, "Ca 3d": 21, "Ge 4p": 21, "Cu 3d": 5, "Ge 4s": 4, "the rest": 20}, "states_at_the_fermi_level_per_eV_per_atom_of_its_element": {"Ca 3d": 0.12, "Cu 3d": 0.086, "Al 3p": 0.16, "Ge 4s": 0.035, "Ge 4p": 0.18}}, "structure": {"cell": {"a": 6.959, "c": 4.341}, "sites": [["Ca", "3f", 0.4199, 0, 0], ["Cu", "1a", 0, 0, 0], ["Al", "3g", 0.7678, 0, 0.5], ["Ge", "2d", "1/3", "2/3", 0.5]], "relaxed_in": "r²SCAN", "starting_structure": "a calculated one from the Alexandria database"}, "ground_state": {"method": "r²SCAN", "program": "our DFT code", "energy_above_hull_meV_per_atom": 7, "magnetic_order": "none"}, "notes_on_the_results": {"notes": ["Within 1.5 eV of the Fermi level the density of states, per eV and atom and averaged over about 0.1 eV, is highest (0.71) at −1.10 eV. Within 1.5 eV of the Fermi level it is lowest (0.18) at −0.30 eV."]}, "run_times": {"this_property": ["Our DFT code, r²SCAN single point with density of states, 2 runs (9 atoms, 288 k-points, 1,815-point k-mesh for the density of states): 14 to 17 s each on 16 vCPUs (AMD EPYC).", "Of these, the runs added for the analysis of the shells (methods run: r²SCAN) used 4.5 vCPU-minutes.", "Of these, the runs added for the analysis of the Fermi level (methods run: r²SCAN) used 3.7 vCPU-minutes.", "A calculation may also rest on runs that weren't added for it."]}}